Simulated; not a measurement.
{"kind": "a ferroelectric domain wall in a random alloy", "material": "Zr₀.₉₆₄Si₀.₀₃₆O₂", "phase": "the polar orthorhombic phase (Pca2₁), with its long axis a, its polar and spacer layers of oxygen stacked along b, and its polar axis c. Its non-polar parent is taken as the cubic fluorite", "condition": "on its own relaxed lattice", "wall": "180° wall on (010), with the tetragonal pattern reversed and the polar layers in register, which is locally Pbca", "domains": "B is A under the operation (a,b,−c) about a cation's site of the cubic fluorite. The tetragonal pattern is the oxygen columns' alternating shift along a.", "route": "As the wall moves, the threefold oxygens pass through the cations' plane, into the next tetrahedron along c. A layer that is half switched shears towards the monoclinic phase, and isn't counted as a form of this wall.", "method": "Plane-wave PAW DFT at 0 K, with no applied field and no zero-point energy, in the DFT code, whose builds are named with the runs below. The main method is r²SCAN+rVV10, on whose forces the structures were relaxed. The periodic cell has 168 sites and two walls, and is 35 Å long. It holds one random arrangement (number 1), with the guests spread evenly over the planes, and its lattice is the single domain's, relaxed in the host's shape. The wall's energy is the mean of four walls, from two cells in which the domains have changed places, so that the alloy's local preference for either domain cancels. One wall was then put at four places, 5.1 Å apart, which climbing elastic bands join. The learned potential PET-MAD proposed starts and steps. It relaxed 6 shaken copies of each single domain, 11 of each place of the wall and several starting paths for each band, and DFT tried the lowest. A copy of a single domain in which a row had reversed wasn't counted, though in a rich alloy one can be lower. The values in r²SCAN, PBEsol, LDA and HSE06 are single points on the main method's structures, stretched as each one's lattice of the pure host is, which tend to agree better than separate relaxations would. In a rich alloy the pure host's stretch leaves the other methods under stress. The DFT code's energies are on a shifted 2×2×1 k-mesh, at a cutoff of 540 eV (510 in HSE06). Its search for lower electronic states was on for each of those points, which were closed shells, without spin.", "numerical_checks": "One arrangement in a small cell is only a sample. Along one series of AlScN the wall's energy strayed from a smooth trend by up to about 20%. Barriers hold only for the cell that is named, since in AlN eight lone defects' effects on one changed by 100% of their mean size, on average, in a cell of twice the area.", "series": ["The 180° wall on (010), with the tetragonal pattern reversed and the polar layers in register, which is locally Pbca, moving so that the threefold oxygens pass through the cations' plane, into the next tetrahedron along c, in ZrO₂ alloyed with Si, in arrangement 1, changing the share of its Zr that is replaced", "The 180° wall on (010), with the tetragonal pattern reversed and the polar layers in register, which is locally Pbca, moving so that the threefold oxygens pass through the cations' plane, into the next tetrahedron along c, in ZrO₂ with about 4% of its Zr replaced, in arrangement 1, changing the guests"], "lab_check": "No measured wall energy, barrier or binding energy was found for HfO₂ or ZrO₂, so these values are unchecked. Of the first twelve 180° walls calculated in Hf₀.₅Zr₀.₅O₂, the main method's lowest is the one that is locally Pbca, which is the one that has been imaged (PMC8814215). That is a weak test, since earlier calculations agree. A preprint's line scans find more La at two of HfO₂'s walls than in the domains (arXiv:2603.15041), and our mark, set beforehand, was that La paired with a vacancy binds by over 0.05 eV at more than half of the walls. It does so at four of the six that were calculated, one of them by only 0.07 eV, and the other two give no binding, since the vacancy hops. That too is weak, as it tests only a sign, and our rule for telling a hop was settled after those runs.", "doubts": ["Some of these results are doubtful; see the notes after them."], "wall_energy_mJ_per_m2": {"r²SCAN+rVV10": 7, "r²SCAN": 21, "PBEsol": 2, "LDA": -10, "HSE06": 26}, "agreement": "The methods disagree on the sign of the wall's energy, and span 138% of the largest value.", "frame": "The wall lies in the xy plane, with the domain A above it and B below, and a step moves it upwards, so that B grows. From the non-polar parent, A's cations are shifted against its anions towards +x, and B's towards −x, and at a 90° wall both towards +z as well. A row is a line of atoms along x.", "steps": [{"band": 2, "cations_beside_the_oxygens_that_move": {"Zr": 7, "Si": 1}, "barrier_upwards_and_downwards_eV": {"r²SCAN+rVV10": [0.853, 0.291], "r²SCAN": [0.934, 0.353], "PBEsol": [0.772, 0.246], "LDA": [0.715, 0.215], "HSE06": [1.02, 0.411]}}], "in_r²SCAN+rVV10": {"lattice_Å": {"a": 5.278, "b": 5.059, "c": 5.07}, "shift_between_the_domains_as_a_share_of_the_pure_host's": 1.131, "wall's_area_in_the_cell_Å2": 53.5, "pure_host's_wall_energy_mJ_per_m2": -23, "bonds_and_charges": {"about": "An ion's neighbours are the counter-ions within 1.27 times the mean of its three shortest bonds.", "in_a_single_domain": {"O": {"least_and_most_Bader_charge": [-1.56, -1.27]}, "Zr": {"ions_by_number_of_neighbours": {"6": 4, "7": 47, "8": 3}, "shortest_mean_longest_bond_Å": [1.977, 2.167, 2.612], "least_and_most_Bader_charge": [2.67, 2.72]}, "Si": {"ions_by_number_of_neighbours": {"4": 1, "5": 1}, "shortest_mean_longest_bond_Å": [1.674, 1.744, 1.918], "least_and_most_Bader_charge": [3.29, 3.3]}}, "within_2.9_Å_of_the_walls": {"O": {"least_and_most_Bader_charge": [-1.52, -1.32]}, "Zr": {"ions_by_number_of_neighbours": {"7": 16}, "shortest_mean_longest_bond_Å": [1.999, 2.159, 2.335], "least_and_most_Bader_charge": [2.69, 2.7]}}}, "about_the_shift_between_the_domains": "It's the oxygens' travel on this route, which grows as the polar distortion weakens."}, "gap_on_the_k-mesh,_which_misses_Γ,_in_a_single_domain_and_with_the_walls_eV": {"r²SCAN+rVV10": [4.4, 4.27], "HSE06": [5.53, 5.38]}, "structure_in_r²SCAN+rVV10": {"about": "The atoms within 2.9 Å of the plane where the domains were joined, in Å.", "cell": [[5.07, 5.278, 0.0], [-5.07, 5.278, 0.0], [-0.011, 0.017, 35.251]], "atoms": ["O -0.830 1.874 -2.257", "O -3.311 6.000 -2.155", "O -0.765 4.584 -2.865", "O 1.737 3.397 -2.806", "O -0.756 7.231 -2.132", "O -3.306 0.711 -2.185", "O -5.811 4.537 -2.793", "Zr -0.085 0.175 -1.138", "Zr 2.471 2.468 -1.158", "Zr -0.057 5.437 -1.189", "Zr -2.619 2.454 -1.197", "O 1.202 1.384 0.211", "O -1.328 6.541 0.229", "O 1.176 3.894 -0.179", "O 3.678 4.019 -0.083", "O 1.215 6.665 0.208", "O -1.335 1.296 0.193", "O -3.910 3.901 -0.243", "O -1.362 3.998 -0.231", "Zr -0.071 2.831 1.176", "Zr -2.633 5.102 1.121", "Zr -0.097 8.089 1.166", "Zr 2.431 5.125 1.248", "O -2.118 6.086 2.874", "O 0.544 4.673 2.111", "O 3.077 3.307 2.435", "O 0.708 7.261 2.798", "O -1.817 0.761 2.838", "O -4.475 4.599 2.099", "O -1.871 3.424 2.182"]}, "notes_on_the_results": {"doubts": ["Even in a single domain, at least one of the 14 polar rows keeps under a sixth of the pure host's shift, so the domains are only partly polar.", "Band 1 has more humps than its images resolve, so a lower form or path may have been missed.", "Band 1 passes a form that lies at least 100 meV below both its ends (9% of its height), which the values leave out.", "Band 3 has more humps than its images resolve, so a lower form or path may have been missed."]}, "run_times": ["r²SCAN+rVV10 relaxation of the unit cell, with starts or steps proposed by the learned potential PET-MAD, and its Berry phases (12 atoms): 42 s on 8 vCPUs (AMD EPYC).", "r²SCAN+rVV10 relaxations and elastic bands of a clean wall in the DFT code, with starts or steps proposed by the learned potential PET-MAD and a rough term for long-range fields (84 atoms): 971 s on 16 vCPUs (AMD EPYC).", "r²SCAN+rVV10 single points, with a search for lower electronic states, 2 runs (84 to 168 atoms): 196 to 2,075 s each on 16 vCPUs (AMD EPYC, Intel Xeon).", "r²SCAN+rVV10 relaxations of the alloy's two single domains, in the DFT code, with starts or steps proposed by the learned potential PET-MAD (168 atoms): 385 s on 16 vCPUs (Intel Xeon).", "r²SCAN+rVV10 relaxations of the alloy with the wall at one place, in the DFT code, with starts or steps proposed by the learned potential PET-MAD, 5 runs (168 atoms): 201 to 546 s each on 16 vCPUs (AMD EPYC, AMD EPYC 9755, Intel Xeon).", "r²SCAN+rVV10 elastic bands of one step of the wall, in the DFT code, with starts or steps proposed by the learned potential PET-MAD, 3 runs (168 atoms): 2,185 to 5,669 s each on 16 vCPUs (AMD EPYC 9755, Intel Xeon, Intel Xeon Platinum 8375C).", "r²SCAN relaxation of the unit cell, with starts or steps proposed by the learned potential PET-MAD, and its Berry phases (12 atoms): 49 s on 8 vCPUs (AMD EPYC).", "r²SCAN single points, with a search for lower electronic states (168 atoms): 1,427 s on 16 vCPUs (Intel Xeon).", "PBEsol relaxation of the unit cell, with starts or steps proposed by the learned potential PET-MAD, and its Berry phases (12 atoms): 51 s on 8 vCPUs (AMD EPYC).", "PBEsol single points, with a search for lower electronic states (168 atoms): 266 s on 16 vCPUs (AMD EPYC).", "LDA relaxation of the unit cell, with starts or steps proposed by the learned potential PET-MAD, and its Berry phases (12 atoms): 42 s on 8 vCPUs (AMD EPYC).", "LDA single points, with a search for lower electronic states (168 atoms): 278 s on 16 vCPUs (Intel Xeon).", "HSE06 relaxation of the unit cell, with starts or steps proposed by the learned potential PET-MAD (12 atoms): 51 s on 8 vCPUs (AMD EPYC).", "HSE06 single points, with a search for lower electronic states (168 atoms): 11,658 s on 16 vCPUs (Intel Xeon)."]}